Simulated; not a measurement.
{"formula": "Sr3Mg2Cu2P4", "space_group": "P-3m1", "property": "surface energy and band edges", "of": {"face": "(1 0 -1 1)", "termination": "Cu, with P at 1.18 Å, Sr at 1.89 Å, Mg at 2.03 Å and P at 2.63 Å beneath it as cut"}, "method": {"name": "r²SCAN on a slab, with HSE06 for the band edges that are marked so", "program": "dft", "known_error": "In our tests on ten faces, ionisation energies were on average 0.4 eV off in HSE06 and 0.8 in r²SCAN, and up to 1.1 and 1.7 too low (MgO), and seven faces' affinities 0.3 and 0.4 eV off on average, and up to 0.9 and 1.2; the surface energy is untested."}, "notes": ["The cut isn't flat, but goes round some atoms.", "The cut breaks 8.9 Sr–P (3.11 to 3.20 Å), 3.0 Cu–P (2.42 Å) and 3.0 Mg–P (2.54 Å) bonds per nm², for the two new faces together.", "The slab is bare and stoichiometric. A learned potential (PET-OMat) chose its cut and starting positions, from which r²SCAN relaxed it, with its middle held. A reconstruction may have been missed."], "values": {"surface_energy_J_per_m2": 0.74, "ionisation_energy_eV": 3.13, "electron_affinity_eV": 2.62, "ionisation_energy_hse06_eV": 3.37, "electron_affinity_hse06_eV": 2.39, "gap_at_face_eV": 0.5, "tensile_surface_stress_averaged_over_directions_N_per_m": 0.5, "outer_atoms_move_out_from_slab_middle_A": {"Cu": -0.54}}, "structure": {"cell": {"a": 4.19, "c": 15.743}, "sites": [["Sr", "1a", 0, 0, 0], ["Sr", "2c", 0, 0, 0.2664], ["Mg", "2d", "1/3", "2/3", 0.4406], ["Cu", "2d", "1/3", "2/3", 0.8665], ["P", "2d", "1/3", "2/3", 0.1332], ["P", "2d", "1/3", "2/3", 0.6093]], "relaxed_in": "r²SCAN", "starting_structure": "a calculated one, made by putting other elements into a structure from the Materials Project or the Crystallography Open Database and relaxing it with the learned potential PET-OMat", "slab": {"atoms": 55, "thickness_A": 17.7, "surface_cell": {"a": 4.19, "b": 16.29, "gamma": 82.6}}}, "ground_state": {"method": "r²SCAN", "program": "dft", "energy_above_hull_meV_per_atom": 11, "magnetic_order": "none"}, "notes_on_the_results": {"notes": ["The remaining notes are on the crystal's structure and ground state.", "At its size, the gap in r²SCAN is typically 20 to 40% too narrow, by our tests, and can be under half the real one."]}, "run_times": {"this_property": ["The learned potential PET-OMat, first guess at the structure, which DFT may not use (11 atoms): 6 s on 4 vCPUs (AMD EPYC).", "The learned potential PET-OMat, screening and relaxations of candidate slabs, 4 runs (at most 128 atoms): from 14 s (1 face) to 5.0 min (13 faces) on 16 vCPUs, summing to 7.2 min.", "r²SCAN relaxation in a fixed cell, 5 runs (cell with vacuum): from 11 s (22 atoms, 36 k-points, 2 steps) to 2.0 min (110 atoms, 6 k-points, 6 steps) on 16 vCPUs (AMD EPYC), summing to 5.2 min.", "r²SCAN relaxation in a fixed cell (11 atoms, 36 k-points, cell with vacuum, 4 steps): 12 s on 4 vCPUs (AMD EPYC).", "r²SCAN single point, 9 runs: from 17 s (22 atoms, 80 k-points) to 2.7 min (55 atoms, 52 k-points, cell with vacuum) on 16 vCPUs (AMD EPYC), summing to 9.1 min.", "r²SCAN single point, 7 runs: from 6 s (11 atoms, 16 k-points, cell with vacuum) to 32 s (33 atoms, 4 k-points, cell with vacuum) on 4 vCPUs (AMD EPYC), summing to 1.9 min.", "r²SCAN single point with band energies, 3 runs (cell with vacuum): from 11 s (22 atoms, 49 k-points, bands at 16 k-points) to 4.0 min (110 atoms, 8 k-points, bands at 17 k-points) on 16 vCPUs (AMD EPYC), summing to 5.9 min.", "r²SCAN single point with band energies (11 atoms, 98 k-points, bands at 1 k-point): 8 s on 4 vCPUs (AMD EPYC).", "HSE06 single point with band energies (11 atoms, 98 k-points, bands at 1 k-point): 24 s on 16 vCPUs (AMD EPYC).", "HSE06 single point, 3 runs (cell with vacuum): from 11 s (11 atoms, 16 k-points) to 4.5 min (66 atoms, 4 k-points) on 16 vCPUs (AMD EPYC), summing to 5.7 min.", "Together these used 9.1 vCPU-hours.", "These runs were for 4 cuts of its faces together."]}}